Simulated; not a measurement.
{"formula": "Mg3ZnO4", "space_group": "Cmmm", "property": "point defect", "of": {"defect": "Al on Mg's site", "site": ["Mg", "2a", 0, 0, 0]}, "method": {"name": "r²SCAN supercell at one k-point, searched from several starting structures in PBEsol, corrected for its size, and set against HSE06's band edges", "program": "VASP 6.6.1, with our DFT code for the band edges and the permittivity, and pydefect 0.10.1 for the correction"}, "notes": ["The remaining notes are on the crystal's structure and ground state.", "The gap in r²SCAN is typically 20 to 30% too narrow, by our tests."], "caution": "Some of these results are doubtful; see the notes after them.", "values": {"host_band_gap_eV": 5.29, "stable_charges": [1, 0], "transition_levels": [{"charges": "+1/0", "above_valence_band_eV": 5.26, "below_conduction_band_eV": 0.03, "kind": "shallow donor"}], "formation_energy_with_fermi_level_at_valence_band_top_eV": {"+1": -2.75, "0": 2.51}, "formation_energy_with_fermi_level_in_mid_gap_eV": -0.1, "growth_for_these_energies": {"favours_the_defect": "most", "chemical_potentials_from_elements_at_0_K_eV": {"Al": -3.59, "Mg": -2.67}, "in_equilibrium_with": ["the phases into which the crystal would decompose, in its place", "elemental Zn", "solid MgO from the Materials Project", "solid ZnO from the Materials Project", "solid ZnAl₂O₄ from the Materials Project"]}}, "structure": {"cell": {"a": 5.965, "b": 8.44, "c": 2.987}, "sites": [["Mg", "2a", 0, 0, 0], ["Mg", "4f", 0.25, 0.25, 0.5], ["Zn", "2b", 0.5, 0, 0], ["O", "4h", 0.2452, 0, 0.5], ["O", "4i", 0, 0.2473, 0]], "relaxed_in": "r²SCAN", "starting_structure": "a calculated one from the Alexandria database"}, "ground_state": {"method": "r²SCAN", "program": "our DFT code", "energy_above_hull_meV_per_atom": 24, "magnetic_order": "none"}, "notes_on_the_results": {"notes": ["Charges from +1 to −1 were calculated, in a supercell of 96 atoms whose images lie 10.3 Å apart. There, at one mean-value k-point, away from Γ, VASP relaxed ten defect structures with PBEsol, and then, with r²SCAN, the best at each charge that the defect held. A relaxation stops, often at its first step in the second functional, once it is predicted to gain under 4 meV more in the first or 8 meV in the second, and that gain is counted. One that runs out of steps may have up to 50 meV left. The size correction (after Kumagai and Oba) uses a static permittivity of 12.0 to 12.8 by axis. Of two sites it is on the one that is lowest at a charge of +1, by 0.22 eV in PBEsol. Its other charges were started only there, and on another site its levels may differ.", "Aligned by the mean electrostatic potential, HSE06's valence-band top lies 0.94 eV below r²SCAN's, and its conduction-band bottom 0.16 eV above r²SCAN's, whose gap is 4.19 eV with the supercell's settings. Unless it is said below, a deep level stays put while those edges move, so its depth changes by that edge's shift.", "The level (+1/0) is shallow: no deeper state of its electron was found by a search that began in PBEsol, and a hydrogen-like model with a calculated band mass of 0.33 free-electron masses binds it by roughly 0.03 eV.", "At a charge of +1, it has 6 O at 1.95 Å, where Mg had 6 O at 2.09 Å.", "These energies put the crystal 24 meV per atom above its competing phases of other formulas, which is within the functional's error, so it is taken as level with them, which narrows the chemical potentials' range or fixes them.", "At a charge of −1 the extra electrons spread widely from each of the search's usual starting structures that settled in PBEsol, whose conduction band lies too low. So three distorted starting structures were relaxed again at a k-point where that band lies 1.10 eV higher. None gave a settled structure with those electrons localised in the gap. A DX centre isn't ruled out.", "O₂ is taken as no richer than at 1000 K and 1 bar, and all else is at 0 K. With the Fermi level less than 2.75 eV above the valence-band top its energy is below zero, so it would form until it had pushed the Fermi level back.", "Only the nearest neighbours are listed, so longer bonds may be left out. HSE06 often makes so wide a gap too narrow, by a few tenths of an eV or, in the widest, by over 2 eV, so levels may lie further from one edge or both than is given, and one just inside the true gap may be missed. The edges' error also passes into the formation energies of charged states, and of those with a shallow or localised carrier.", "Another form of this crystal is 1 meV per atom lower, so this one may be unstable to a distortion that this supercell can't hold."], "on_the_method": {"known_error": "Twenty donors' levels were 0.15 eV from measured ones on average, but the seven deeper than 0.1 eV were 0.4 off and the worst 1.4; formation energies were 0.5 eV off for Schottky and Frenkel pairs, nearly all in halides, and a like calculation of neutral oxygen vacancies was 0.8 eV off."}}, "run_times": {"this_property": ["Our DFT code, r²SCAN single point (8 atoms, 120 k-points): 3 s on 4 vCPUs (AMD EPYC).", "Our DFT code, HSE06 single point with band energies (8 atoms, 105 k-points, bands at 4 k-points): 17 s on 16 vCPUs (Intel Xeon).", "Our DFT code, r²SCAN single point with band energies (8 atoms, 250 k-points, bands at 4 k-points): 4 s on 4 vCPUs (AMD EPYC).", "Our DFT code, r²SCAN DFPT Γ-point phonons, permittivity and Born charges with their ground state (8 atoms, 120 k-points, further k-points of its own for the field's response): 10 s on 16 vCPUs (AMD EPYC).", "pydefect, finite-size charge corrections, 10 runs: 2 to 3 s each on 4 vCPUs (AMD EPYC), summing to 29 s.", "Its runs, timed or not, include those on the perfect crystal, and any on an element, but not those behind its hull of competing phases."]}}